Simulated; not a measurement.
{"formula": "ScAs3S6", "space_group": "P2_1/m", "property": "electronic permittivity and Born charges", "method": {"name": "HSE06 perturbation theory, with the ions held, on the structure from r²SCAN+rVV10", "program": "dft", "known_error": "In our tests of HSE06 on 19 crystals without moments, the electronic permittivity was typically 2% from the measured one, and at worst 35% too low."}, "notes": ["Those differ slightly, which adds to the error of any difference between the runs, and can by itself fail a check.", "The structure's stability wasn't tested in HSE06."], "caution": "Some of these results are doubtful; see the notes after them.", "structure": {"cell": {"a": 10.921, "b": 3.531, "c": 11.407, "beta": 101.94}, "sites": [["Sc", "2e", 0.1827, 0.25, 0.0266], ["As", "2e", 0.3308, 0.25, 0.426], ["As", "2e", 0.6021, 0.25, 0.1546], ["As", "2e", 0.9607, 0.25, 0.72], ["S", "2e", 0.1191, 0.25, 0.4318], ["S", "2e", 0.2558, 0.25, 0.7905], ["S", "2e", 0.6226, 0.25, 0.4379], ["S", "2e", 0.6296, 0.25, 0.9642], ["S", "2e", 0.7835, 0.25, 0.7922], ["S", "2e", 0.9636, 0.25, 0.1042]], "relaxed_in": "r²SCAN+rVV10", "starting_structure": "a guess, made by putting other elements into a known structure and scaling its cell"}, "values": {"electronic_permittivity": null, "refractive_index": null, "principal_refractive_indices": null, "birefringence": null, "reflectance_below_the_gap": null, "electronic_polarisability_Å3_per_formula_unit": null, "electronic_permittivity_tensor": null, "born_charges_e": null}, "ground_state": {"method": "r²SCAN+rVV10", "program": "dft", "energy_above_hull_meV_per_atom": 63, "magnetic_order": "none"}, "notes_on_the_results": {"notes": ["The numbers that follow are only as calculated, and are too unsure to count as results. The response to a field didn't converge with the k-points of our usual mesh, and no finer one was run.", "Electronic permittivity ε∞, with the ions held: 10.15 along b, and from 6.51 to 8.85 in the plane of a and c, with a mean of 8.50. Well below the gap and above the vibrations, the mean gives a refractive index of 2.916, and the birefringence is 0.635.", "Born charges in e, as means over directions, with their range over an element's sites: Sc +3.80, As +2.57 to +4.23, S −3.35 to −1.69.", "Where the gap without exact exchange is narrow or closed, as it is here, HSE06's electronic permittivity can be far off.", "The remaining notes are on the crystal's structure and ground state.", "At its size, the gap in r²SCAN+rVV10 is typically 20 to 40% too narrow, by our tests, and can be under half the real one."]}, "run_times": {"this_property": ["HSE06 single point (20 atoms, 20 k-points): 28 s on 16 vCPUs (AMD EPYC).", "HSE06 DFPT permittivity and Born charges with their ground state (20 atoms, 20 k-points): 32 min on 32 vCPUs (AMD EPYC).", "r²SCAN DFPT permittivity and Born charges with their ground state (20 atoms, 20 k-points): 2.1 min on 16 vCPUs (AMD EPYC).", "r²SCAN DFPT permittivity and Born charges with their ground state (20 atoms, 96 k-points, further k-points of its own for the field's response): 2.8 min on 16 vCPUs (AMD EPYC).", "Together these used 18 vCPU-hours."]}}